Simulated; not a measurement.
{"material": "amorphous Ta₀.₆Ba₀.₄O₁.₉ on GaN", "family": "amorphous insulators on GaN and silicon carbide", "design": {"channel": "GaN", "host": "Ta", "guest": "Ba", "share": 0.4, "nitrogen": 0}, "what": "one cell of amorphous Ta₀.₆Ba₀.₄O₁.₉", "formula": "Ba13Ta20O63", "method": "Quenched from the melt with the learned potential PET-MAD, which also gave the vibrations, and relaxed with its cell in r²SCAN (our DFT code). The gap with vibrations is from one snapshot, so its difference from the gap at rest is noisy. A gap is at Γ. It passes over one filled level for every 20 anions, and up to as many empty ones that are spread over fewer than ten atoms. The optical permittivity is from r²SCAN in VASP.", "check_against_measurements": {"summary": "Barriers for holes were compared with 18 photoemission values from three groups, mostly of simple oxides on GaN. A change of insulator within one group's values was 0.63 eV off, against 1.03 eV for predicting no change, but among the metal oxides alone it was hardly better than predicting no change. Barriers for electrons failed the same check (1.6 eV off, no better than no change), and oxynitrides, the interface's own dipole and the other properties are unchecked.", "properties": {"barrier for holes": {"bar": "missed, with an error in a change of 0.63 eV, where 0.5 was allowed and predicting no change gives 1.03", "least_change_taken_as_resolved": "0.65 eV"}}, "failed": {"barrier for electrons": "an error in a change of 1.63 eV, against a bar of 0.50 and 1.60 for predicting no change"}}, "known_limit": "Against 12 measured cases on GaN and SiC, ten of this method's conduction edges were within about 0.8 eV, as often high as low. MgO's was about 3 eV too low, and that of an oxide of Al and Ti 1.5 eV too high. So a change in the barrier for electrons between insulators was no better than predicting none.", "caveats": ["By our own rule, a cell is partly crystallised if its cations' strongest Bragg peak is over half a perfect crystal's. Glassy ones have 0.15 to 0.4 of it, and some lie between.", "The hybrid's gaps of these glasses can miss those of real films by about 2 eV either way. Silica's is 9.9 eV against a measured 8.9 (Afanas'ev and Stesmans, 2000), and MgO's barriers on GaN are 2.3 eV for holes and 0.1 for electrons, against a measured 1.2 and 2.8 (Supardan and colleagues, 2019)."], "quench_ps": 13.8, "partly_crystallised": false, "density_g_cm3": 6.251, "optical_permittivity_zz": 3.437, "gap_ev": {"r2scan": 4.495, "hse06": 5.341, "dielectric_dependent_pbe0": 6.498, "dielectric_dependent_pbe0_with_vibrations": 6.512}, "cations": {"Ba": {"anions_around": 6.923, "median_bond_angstrom": 2.775}, "Ta": {"anions_around": 5.45, "median_bond_angstrom": 1.961}}, "largest_force_left_ev_angstrom": 0.039, "structure_from_learned_potential": {"lattice_angstrom": [[11.973, 0.0, 0.0], [0.0, 11.973, 0.0], [0.0, 0.0, 11.973]], "sites_fractional": [["Ba", 0.0613, 0.6134, 0.9222], ["O", 0.6653, 0.9114, 0.4972], ["Ba", 0.5522, 0.9162, 0.9819], ["O", 0.4938, 0.105, 0.8605], ["O", 0.6809, 0.2289, 0.4774], ["O", 0.0439, 0.2687, 0.1669], ["Ba", 0.5313, 0.7481, 0.3409], ["Ba", 0.9333, 0.6227, 0.3531], ["Ta", 0.4884, 0.2266, 0.7449], ["Ta", 0.5361, 0.9707, 0.5464], ["Ta", 0.2115, 0.6766, 0.3813], ["Ta", 0.5073, 0.0796, 0.2529], ["Ta", 0.1374, 0.6968, 0.6262], ["O", 0.3602, 0.0537, 0.235], ["O", 0.3497, 0.0131, 0.0185], ["O", 0.9028, 0.8352, 0.4658], ["O", 0.9752, 0.1965, 0.9542], ["O", 0.7003, 0.7957, 0.859], ["Ba", 0.2443, 0.3835, 0.645], ["O", 0.3816, 0.5559, 0.0567], ["O", 0.5107, 0.0794, 0.4227], ["O", 0.9479, 0.0374, 0.1857], ["O", 0.4382, 0.8644, 0.5078], ["O", 0.8163, 0.4296, 0.3905], ["Ta", 0.9498, 0.9049, 0.5905], ["O", 0.1104, 0.1047, 0.3377], ["Ta", 0.0762, 0.3072, 0.99], ["O", 0.4921, 0.3357, 0.6282], ["O", 0.3674, 0.3104, 0.4463], ["Ta", 0.6071, 0.1939, 0.9725], ["O", 0.8468, 0.3329, 0.6037], ["O", 0.5949, 0.6991, 0.0498], ["O", 0.3353, 0.4414, 0.2492], ["O", 0.6537, 0.6929, 0.6404], ["O", 0.3501, 0.5616, 0.4728], ["Ta", 0.4805, 0.6313, 0.9623], ["O", 0.6049, 0.2906, 0.8281], ["O", 0.0916, 0.6089, 0.5026], ["O", 0.5559, 0.9119, 0.7035], ["O", 0.1703, 0.441, 0.0701], ["Ta", 0.0712, 0.1053, 0.4945], ["O", 0.5259, 0.5481, 0.2972], ["O", 0.2098, 0.213, 0.0104], ["O", 0.9225, 0.0684, 0.544], ["Ba", 0.9544, 0.213, 0.7425], ["O", 0.8218, 0.2093, 0.2912], ["O", 0.3227, 0.6977, 0.2718], ["Ba", 0.2081, 0.8841, 0.1546], ["O", 0.109, 0.8968, 0.9515], ["O", 0.412, 0.7544, 0.9065], ["Ta", 0.6892, 0.8241, 0.7121], ["O", 0.7681, 0.7141, 0.2474], ["O", 0.001, 0.7679, 0.6679], ["O", 0.7041, 0.0876, 0.9243], ["O", 0.1344, 0.1997, 0.595], ["O", 0.114, 0.7796, 0.3304], ["O", 0.097, 0.3586, 0.8466], ["Ba", 0.8928, 0.9748, 0.97], ["O", 0.1499, 0.5554, 0.2886], ["O", 0.7455, 0.8756, 0.0885], ["O", 0.2517, 0.0593, 0.8191], ["O", 0.5712, 0.9381, 0.2527], ["Ta", 0.4238, 0.4649, 0.3781], ["O", 0.5048, 0.1277, 0.6165], ["Ta", 0.8037, 0.4354, 0.9852], ["Ta", 0.1529, 0.9398, 0.8114], ["Ta", 0.5167, 0.2475, 0.4749], ["O", 0.818, 0.9105, 0.6831], ["Ba", 0.2636, 0.2472, 0.2325], ["O", 0.1871, 0.5873, 0.7209], ["O", 0.5627, 0.401, 0.4424], ["Ba", 0.6665, 0.4729, 0.6755], ["O", 0.9801, 0.2374, 0.4236], ["Ba", 0.4136, 0.7194, 0.6837], ["Ba", 0.6612, 0.3872, 0.2375], ["O", 0.2502, 0.748, 0.5282], ["O", 0.5172, 0.557, 0.8338], ["Ta", 0.7572, 0.7209, 0.0927], ["O", 0.3472, 0.2595, 0.7956], ["O", 0.1818, 0.6751, 0.0825], ["O", 0.7133, 0.3093, 0.0234], ["O", 0.0187, 0.9911, 0.7523], ["O", 0.5139, 0.2398, 0.302], ["O", 0.4455, 0.2386, 0.0124], ["Ta", 0.3368, 0.1421, 0.9412], ["O", 0.2116, 0.8151, 0.7373], ["O", 0.1017, 0.9566, 0.5408], ["O", 0.8954, 0.7067, 0.0276], ["Ta", 0.2436, 0.5509, 0.1505], ["Ta", 0.8274, 0.2931, 0.4569], ["Ba", 0.7848, 0.9379, 0.3049], ["O", 0.743, 0.5394, 0.0803], ["O", 0.9535, 0.4252, 0.0214], ["O", 0.5902, 0.1212, 0.1177], ["O", 0.8029, 0.4794, 0.8419], ["Ta", 0.9722, 0.1702, 0.2586]]}, "structure_after_r2scan": {"lattice_angstrom": [[12.183, 0.106, 0.243], [0.106, 11.679, 0.127], [0.243, 0.127, 11.979]], "sites_fractional": [["Ba", 0.0609, 0.6308, 0.8919], ["O", 0.6817, 0.9255, 0.5544], ["Ba", 0.5469, 0.9047, 0.9839], ["O", 0.489, 0.1039, 0.8717], ["O", 0.6743, 0.2035, 0.4887], ["O", 0.0089, 0.2705, 0.1622], ["Ba", 0.438, 0.7895, 0.3389], ["Ba", 0.9375, 0.489, 0.2439], ["Ta", 0.4905, 0.2321, 0.7571], ["Ta", 0.5391, 0.9716, 0.5701], ["Ta", 0.1406, 0.7012, 0.3588], ["Ta", 0.5306, 0.0648, 0.2704], ["Ta", 0.1539, 0.7433, 0.6049], ["O", 0.3943, 0.0162, 0.2465], ["O", 0.3385, 0.0056, 0.0245], ["O", 0.9112, 0.875, 0.4939], ["O", 0.9449, 0.2592, 0.9553], ["O", 0.7015, 0.8, 0.8664], ["Ba", 0.2604, 0.401, 0.6578], ["O", 0.3825, 0.537, 0.0756], ["O", 0.4967, 0.0747, 0.443], ["O", 0.9876, 0.0189, 0.1523], ["O", 0.4563, 0.8518, 0.5347], ["O", 0.7864, 0.3654, 0.34], ["Ta", 0.9481, 0.9505, 0.6123], ["O", 0.1215, 0.1072, 0.331], ["Ta", 0.0847, 0.3284, 0.0027], ["O", 0.5071, 0.3375, 0.6335], ["O", 0.3707, 0.3099, 0.4639], ["Ta", 0.6055, 0.1865, 0.9819], ["O", 0.8358, 0.3412, 0.5729], ["O", 0.6009, 0.6607, 0.047], ["O", 0.3246, 0.4535, 0.2836], ["O", 0.6708, 0.6929, 0.6592], ["O", 0.3663, 0.5575, 0.5253], ["Ta", 0.4793, 0.6101, 0.9701], ["O", 0.6028, 0.2917, 0.8406], ["O", 0.0655, 0.6612, 0.5018], ["O", 0.5492, 0.9056, 0.7279], ["O", 0.1753, 0.4181, 0.1058], ["Ta", 0.0736, 0.1445, 0.4875], ["O", 0.5023, 0.5837, 0.3208], ["O", 0.1988, 0.2064, 0.0167], ["O", 0.9252, 0.1148, 0.5567], ["Ba", 0.9601, 0.2614, 0.7349], ["O", 0.8481, 0.1199, 0.323], ["O", 0.2695, 0.7019, 0.2498], ["Ba", 0.1773, 0.8811, 0.1125], ["O", 0.1143, 0.8726, 0.9063], ["O", 0.4122, 0.7408, 0.9233], ["Ta", 0.6933, 0.8331, 0.7171], ["O", 0.8031, 0.6674, 0.2183], ["O", 0.0355, 0.8209, 0.6858], ["O", 0.6973, 0.0784, 0.9237], ["O", 0.1345, 0.2452, 0.5784], ["O", 0.052, 0.7999, 0.2881], ["O", 0.1196, 0.3812, 0.86], ["Ba", 0.8773, 0.9475, 0.9437], ["O", 0.1233, 0.5553, 0.2904], ["O", 0.7339, 0.8521, 0.0935], ["O", 0.2491, 0.0643, 0.8244], ["O", 0.606, 0.9315, 0.305], ["Ta", 0.4208, 0.4781, 0.4046], ["O", 0.4972, 0.1255, 0.635], ["Ta", 0.8351, 0.3901, 0.9778], ["Ta", 0.1525, 0.9547, 0.7797], ["Ta", 0.5167, 0.2438, 0.4816], ["O", 0.8291, 0.9221, 0.7177], ["Ba", 0.2962, 0.243, 0.2311], ["O", 0.1973, 0.6235, 0.6946], ["O", 0.5607, 0.4, 0.4326], ["Ba", 0.6776, 0.47, 0.6799], ["O", 0.984, 0.2561, 0.3998], ["Ba", 0.4217, 0.7081, 0.6969], ["Ba", 0.6242, 0.4263, 0.2153], ["O", 0.2368, 0.7759, 0.4657], ["O", 0.5087, 0.5402, 0.8371], ["Ta", 0.7636, 0.6972, 0.0736], ["O", 0.3513, 0.2706, 0.8109], ["O", 0.174, 0.6523, 0.0622], ["O", 0.7114, 0.2933, 0.0337], ["O", 0.0186, 0.038, 0.7617], ["O", 0.5216, 0.2308, 0.3076], ["O", 0.4359, 0.2302, 0.0315], ["Ta", 0.3333, 0.1404, 0.9483], ["O", 0.2449, 0.8543, 0.6879], ["O", 0.1036, 0.9981, 0.5548], ["O", 0.8919, 0.717, 0.988], ["Ta", 0.241, 0.5545, 0.1617], ["Ta", 0.8191, 0.2572, 0.446], ["Ba", 0.8167, 0.88, 0.3037], ["O", 0.7683, 0.5108, 0.0607], ["O", 0.9739, 0.4581, 0.0253], ["O", 0.59, 0.0976, 0.1208], ["O", 0.8266, 0.4293, 0.832], ["Ta", 0.9862, 0.1393, 0.248]]}, "run_times": ["r²SCAN and HSE06 on the channel's crystal in our DFT code (4 atoms): 11 s on 16 vCPUs (Intel Xeon).", "melt, quench and vibrations of the glass with PET-MAD, 6 runs (96 atoms): 1,093 to 2,024 s each on 4 vCPUs (AMD EPYC, Intel Xeon).", "r²SCAN relaxation of the glass in our DFT code, 6 runs (96 atoms): 195 to 939 s each on 16 vCPUs (AMD EPYC, Intel Xeon).", "levels of the glass in our DFT code, once with HSE06 and twice with dielectric-dependent PBE0, 6 runs (96 atoms): 274 to 909 s each on 16 vCPUs (AMD EPYC, Intel Xeon).", "melt and quench of the insulator on the channel with PET-MAD, 10 runs (273 atoms): 999 to 2,348 s each on 16 vCPUs (AMD EPYC, Intel Xeon).", "r²SCAN relaxation of the stack in our DFT code, 10 runs (363 atoms): 420 to 956 s each on 16 vCPUs (AMD EPYC, Intel Xeon)."]}